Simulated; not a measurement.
{"material": "P6₃/mmc Er(0001) on Pm-3m PrCd(111)", "family": "joints between two conductors", "design": {"substrate": "PrCd", "film": "Er", "fit": 1}, "method": "One abrupt interface between two stoichiometric slabs in vacuum, at 0 K, with the film strained to the substrate. Indices are on the axes of each space group's standard setting. Each crystal was relaxed beforehand in r²SCAN+rVV10 in VASP. The learned potential PET-MAD ranked its faces and endings, and with D3 chose the arrangement, and but for magnetic metals and some other magnets set the film's thinning and inner displacements and each slab's far face, which DFT holds as they are. r²SCAN+rVV10 in our DFT code (PAW, 480 eV, dipole correction) relaxed up to 6 Å on each side of the interface, and the same atoms of each slab alone, for up to three pairs of endings. The values are those of the pair with the highest work of separation less the cost of its two cuts, which is the potential's less what the bare slabs gain in DFT.", "check_against_measurements": {"summary": "The works were compared with published values for 30 pairs. The 6 pairs of solid elements, whose values rest on estimated surface energies, were 0.27 J/m² off (root mean square), but the 24 of a metal on a carbide, nitride or boride, mostly measured as liquid drops and then raised by 28% (the median by which the solid metals' calculated surface energies exceed their liquids' measured surface tensions), were 1.3 J/m² too high on average, and their differences hardly beat predicting none (1.15 against 1.26 J/m²). The work functions of 41 faces, nearly all of elements, were 0.31 eV off, and 0.11 eV too low on average. Works between other compounds, and the distance, are unchecked. About a fifth of the library was added after this comparison: most of its magnets, ordered alloys and semimetals, every crystal of over 24 atoms, and those with Pr, Nd or a noble gas.", "properties": {"work of separation": {"bar": "missed, with an error in a change of 1.18 J/m², against a bar of 0.45 and 1.44 for predicting no change", "least_change_taken_as_resolved": "1.45 J/m²"}, "contact potential": {"bar": "missed, with an error in a change of 0.41 eV, against a bar of 0.30 and 0.82 for predicting no change", "least_change_taken_as_resolved": "0.45 eV"}}}, "known_limit": "Where our DFT code holds a lanthanide's 4f shell in the core, it uses pslibrary's PAW files with an added f projector. That projector was set by agreement with VASP, so a repeat in VASP isn't wholly independent.", "warnings": ["The 4f electrons of Pr and Er are held in the core, as for a trivalent atom, by pslibrary's PAW files with an added f projector that was set by agreement with VASP.", "Nothing tests how far the two crystals would react in time, or whether this interface could be grown. Other faces, endings or oxygen contents can give very different values."], "substrate": {"formula": "PrCd", "space_group": "Pm-3m", "lattice_lengths_A": [3.85, 3.85, 3.85], "face": "(111)", "cells_in_the_ending": 1, "outer_planes_before_relaxing": "Cd, Pr at 1.1 Å, Cd at 2.2 Å", "on_the_relaxed_bare_face": "each element's outermost atom lies at a depth of 0.0 Å for Cd and 0.9 Å for Pr", "bare_work_function_eV": 3.71}, "film": {"formula": "Er", "space_group": "P6_3/mmc", "lattice_lengths_A": [3.568, 3.568, 5.516], "face": "(0001)", "cells_in_the_ending": 1, "outer_planes_before_relaxing": "Er, Er at 2.8 Å", "note": "The lattice lengths are the unstrained crystal's, and the bare levels the strained film's.", "bare_work_function_eV": 3.39}, "fit": "7 cells of Er(0001) on 3 of PrCd(111), with [1-540] along [1-21], in 77.0 Å² and 71 atoms; the film is strained by −0.1% and −0.1% in the plane and +0.2% along its normal", "values": {"work_of_separation_J_per_m2": 2.07, "shortest_distance_across_A": 2.89, "contact_potential_eV": -0.32}, "standard_errors": {}, "definitions": {"work_of_separation_J_per_m2": "The energy to part the interface into two relaxed slabs, with the film still strained.", "shortest_distance_across_A": "The shortest distance between an atom of the substrate and one of the film.", "contact_potential_eV": "The film's work function less the substrate's, on the bare faces that join."}, "search": ["the learned potential PET-MAD, with D3's dispersion, relaxed 32 placings of 2 pairs of endings, and has a work of separation of 2.02 J/m² for this one", "PrCd ends, before relaxing and in one cell of its face, in Cd, Pr at 1.1 Å, Cd at 2.2 Å", "Er ends, before relaxing and in one cell of its face, in Er, Er at 2.8 Å", "the potential has no spin, and was given La in place of Pr and Y in place of Er"], "other_endings": ["in the same DFT with PrCd ending in Pr, Cd at 1.1 Å, Pr at 2.2 Å, which ranks 0.06 J/m² behind: contact potential +0.82 eV and work of separation 1.98 J/m², with a bare work function of 2.57 eV for PrCd and Er–Cd nearest across (its joined cell's furthest atom, of Cd, moved 0.85 Å)"], "bonding": "shortest distance across 2.89 Å (Er–Cd, the film's atom first); contacts within 1.17 times their covalent radii and 0.7 Å of both atoms' shortest: Er–Cd 15.6 per nm² at 2.89–3.60 Å, Er–Pr 6.5 per nm² at 3.46–3.85 Å", "structure": {"cell_A": [[0.0, 9.43, 0.0], [-8.166, -4.715, 0.0], [0.0, 0.0, 40.32]], "symbols": "Pr Cd Pr Cd Pr Cd Pr Cd Pr Cd Pr Cd Pr Cd Pr Cd Pr Cd Pr Cd Pr Cd Pr Cd Pr Cd Pr Cd Pr Cd Pr Cd Pr Cd Pr Cd Er Er Er Er Er Er Er Er Er Er Er Er Er Er Er Er Er Er Er Er Er Er Er Er Er Er Er Er Er Er Er Er Er Er Er", "substrate_atoms": 36, "positions_from_the_learned_potential_A": [[-5.45, -0.01, 7.21], [-5.45, 3.14, 8.25], [-2.72, 1.57, 9.34], [-5.45, -0.0, 10.44], [-5.45, 3.14, 11.63], [-2.72, 1.57, 12.77], [-5.44, 0.0, 13.88], [-5.62, 3.0, 15.13], [-2.63, 1.95, 16.13], [-5.32, 0.06, 16.87], [-5.47, 2.65, 18.64], [-2.16, 1.87, 19.24], [-0.0, 9.42, 7.21], [-0.0, 3.14, 8.25], [-5.45, 6.28, 9.34], [-0.0, -0.0, 10.44], [-0.0, 3.14, 11.63], [-5.44, -3.14, 12.77], [-0.0, 0.0, 13.88], [-7.96, -1.63, 15.03], [-5.19, 6.05, 16.11], [-8.16, -4.68, 17.46], [-7.74, -1.19, 18.37], [-5.62, 5.89, 19.21], [-2.73, 4.7, 7.21], [-2.73, 7.85, 8.25], [-0.0, 6.28, 9.34], [-2.72, 4.71, 10.44], [-2.73, 7.85, 11.63], [-0.0, 6.29, 12.77], [-2.72, 4.71, 13.88], [-2.75, -1.31, 15.15], [-0.31, 6.22, 16.17], [-2.79, 4.78, 18.35], [-3.12, -1.27, 18.63], [-0.46, 6.57, 19.38], [-8.16, -4.29, 33.11], [-6.21, 5.83, 30.34], [-8.16, -4.28, 27.45], [-6.24, 5.81, 24.46], [-8.15, -4.36, 21.13], [-2.32, 7.16, 33.11], [-0.38, 7.85, 30.34], [-2.32, 7.17, 27.45], [-0.38, 7.9, 24.57], [-2.33, 7.2, 21.89], [-6.99, 1.77, 33.11], [-5.04, 2.46, 30.34], [-6.99, 1.79, 27.45], [-5.02, 2.47, 24.62], [-6.95, 1.82, 21.87], [-4.66, 4.47, 33.11], [-2.71, 5.15, 30.34], [-4.66, 4.48, 27.45], [-2.69, 5.13, 24.55], [-4.59, 4.49, 21.71], [-1.16, 3.79, 33.11], [-7.38, -0.24, 30.34], [-1.16, 3.81, 27.45], [-7.39, -0.24, 24.55], [-1.18, 3.86, 21.57], [-5.82, -1.59, 33.11], [-3.88, -0.91, 30.34], [-5.82, -1.58, 27.45], [-3.93, -0.92, 24.59], [-5.86, -1.54, 21.6], [-3.49, 1.1, 33.11], [-1.55, 1.79, 30.34], [-3.49, 1.11, 27.45], [-1.5, 1.77, 24.48], [-3.52, 1.08, 21.78]], "relaxed_positions_A": [[-5.45, -0.01, 7.21], [-5.45, 3.14, 8.25], [-2.72, 1.57, 9.34], [-5.45, -0.0, 10.44], [-5.45, 3.14, 11.63], [-2.72, 1.57, 12.77], [-5.44, 0.0, 13.88], [-5.56, 3.07, 14.99], [-2.73, 1.72, 16.03], [-5.43, -0.14, 17.04], [-5.72, 2.74, 18.44], [-2.62, 1.98, 19.26], [-0.0, 9.42, 7.21], [-0.0, 3.14, 8.25], [-5.45, 6.28, 9.34], [-0.0, -0.0, 10.44], [-0.0, 3.14, 11.63], [-5.44, -3.14, 12.77], [0.0, 0.0, 13.88], [-8.06, -1.63, 14.94], [-5.36, 6.14, 16.03], [-8.16, -4.69, 17.27], [-8.1, -1.46, 18.26], [-5.48, 6.05, 19.13], [-2.73, 4.7, 7.21], [-2.73, 7.85, 8.25], [-0.0, 6.28, 9.34], [-2.72, 4.71, 10.44], [-2.73, 7.85, 11.63], [0.0, 6.29, 12.77], [-2.72, 4.71, 13.88], [-2.78, -1.46, 15.02], [-0.19, 6.25, 16.04], [-2.91, 4.75, 17.95], [-2.82, -1.31, 18.51], [-0.44, 6.19, 19.38], [-8.04, -4.27, 32.71], [-6.1, 5.85, 29.93], [-8.05, -4.26, 27.04], [-6.11, 5.83, 23.89], [-8.15, -4.32, 20.85], [-2.21, 7.18, 32.71], [-0.27, 7.87, 29.93], [-2.21, 7.19, 27.04], [-0.36, 7.94, 24.31], [-2.38, 7.14, 21.8], [-6.88, 1.79, 32.71], [-4.93, 2.48, 29.93], [-6.88, 1.81, 27.04], [-4.93, 2.55, 24.41], [-6.88, 2.03, 21.81], [-4.54, 4.49, 32.71], [-2.6, 5.17, 29.93], [-4.55, 4.5, 27.04], [-2.6, 5.08, 24.29], [-4.27, 4.28, 21.25], [-1.05, 3.81, 32.71], [-7.27, -0.22, 29.93], [-1.05, 3.83, 27.04], [-7.23, -0.2, 24.3], [-0.92, 3.8, 21.65], [-5.71, -1.57, 32.71], [-3.77, -0.89, 29.93], [-5.71, -1.56, 27.04], [-3.88, -0.94, 24.4], [-5.75, -1.15, 21.12], [-3.38, 1.12, 32.71], [-1.43, 1.8, 29.93], [-3.38, 1.13, 27.04], [-1.34, 1.77, 24.35], [-3.32, 1.07, 21.91]], "largest_force_eV_per_A": 0.073}, "run_times": ["structure search with the learned potential PET-MAD and D3 (71 atoms): 106 s on 16 vCPUs (AMD EPYC).", "r²SCAN+rVV10 relaxation of a slab in our DFT code, 5 runs (35 to 71 atoms): 64 to 571 s each on 16 vCPUs (Intel Xeon).", "r²SCAN+rVV10 single point of a slab in our DFT code, 5 runs (35 to 71 atoms): 48 to 468 s each on 16 vCPUs (Intel Xeon)."]}